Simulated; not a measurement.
{"formula": "ZrWAl", "space_group": "R-3m", "property": "orbital make-up of the electronic states", "method": {"name": "r²SCAN, with Löwdin's projections of the states", "program": "our DFT code", "known_error": "In our tests on 61 crystals, our DFT code and VASP agreed within 0.05 eV on a centre and 1 point on a share nine times in ten, but another choice of orbitals often changes a share by 10 to 60% of itself, and typically moves a centre by 0.1 eV, or by 0.3 for an early metal's d and 0.7 for a metal's p."}, "notes": ["Our DFT code projects the states on free atoms' orbitals, made orthogonal by Löwdin's method, and our own script averages over energy, so counts and shares are approximate.", "A shell's centre is the mean energy of the middle 80% of its filled states, over all its element's atoms, and its marks are the means around their 10% and 90% points. Its count includes its share of the bonds, so a formally empty shell has one too.", "Energies are from the Fermi level, and states are counted down to −17 eV. A shell may have gaps between its marks, so its centre is a mean and needn't be a level. Weight in a distant band can pull a mark far out, and the centre too.", "Densities of states are of both spins, and are converged to about 5%, except beside narrow peaks and in dips. Those at the Fermi level are averaged over about 0.1 eV, so beside a steep edge they take in its tail.", "The rest of the states lies in shells that aren't named, such as most elements' outer s, or in no orbital, as between the atoms. Most metals' empty p shells aren't projected on, so their neighbours' counts and shares take in part of that weight.", "These states are calculated without spin–orbit coupling, which would split W 5d."], "caution": "The crystal's structure or ground state is in some doubt; see the notes after the results.", "values": {"filled_shells": {"Zr 4d": {"electrons_per_atom": 3.0, "centre_eV": -1.76, "lower_mark_eV": -4.3, "upper_mark_eV": -0.4}, "W 5d": {"electrons_per_atom": 5.0, "centre_eV": -2.26, "lower_mark_eV": -4.3, "upper_mark_eV": -0.6}, "Al 3p": {"electrons_per_atom": 2.4, "centre_eV": -3.17, "lower_mark_eV": -6.8, "upper_mark_eV": -0.8}}, "states_at_the_fermi_level_per_eV_per_atom": 0.49, "mean_states_per_eV_per_atom_in_ranges_from_the_fermi_level": {"−1.5 to 0 eV": 0.87, "−0.3 to 0 eV": 0.65, "0 to 0.3 eV": 0.55, "0 to 1.5 eV": 0.64}, "shares_at_the_fermi_level_percent": {"Zr 4d": 45, "W 5d": 34, "Al 3p": 12, "the rest": 10}, "states_at_the_fermi_level_per_eV_per_atom_of_its_element": {"Zr 4d": 0.66, "W 5d": 0.5, "Al 3p": 0.17}}, "structure": {"cell": {"a": 5.366, "c": 39.468}, "sites": [["Zr", "6c", 0, 0, 0.2348], ["Zr", "6c", 0, 0, 0.3225], ["Zr", "6c", 0, 0, 0.4582], ["W", "3a", 0, 0, 0], ["W", "6c", 0, 0, 0.1118], ["W", "9d", 0.5, 0, 0.5], ["Al", "18h", 0.1663, 0.8337, 0.6112]], "relaxed_in": "r²SCAN", "starting_structure": "a calculated one from the Alexandria database"}, "ground_state": {"method": "r²SCAN", "program": "our DFT code", "energy_above_hull_meV_per_atom": 62, "magnetic_order": "ferromagnetic", "kind_of_order_is_decided_in_this_method": false}, "notes_on_the_results": {"notes": ["Within 1.5 eV of the Fermi level the density of states, per eV and atom and averaged over about 0.1 eV, is highest (1.10) at −1.15 eV. Within 1.5 eV of the Fermi level it is lowest (0.46) at +0.35 eV.", "The remaining notes are on the crystal's structure and ground state.", "The magnetic order is undecided, since the lowest states are too close to rank with confidence. DFT often gives a metal weak moments that the real one lacks, so this one's may not be real."]}, "run_times": {"this_property": ["Our DFT code, r²SCAN single point with density of states (18 atoms, 8×8×8 k-mesh, 14×14×14 k-mesh for the density of states, spin-polarised): 2.5 min on 16 vCPUs (AMD EPYC)."]}}